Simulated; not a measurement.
{"formula": "CuAg14Au", "space_group": "Amm2", "property": "plasma frequency and Fermi velocity", "method": {"name": "r²SCAN", "program": "The DFT code and BoltzTraP2 26.3.1", "known_error": "In our tests on 28 metals, its plasma frequencies missed the measured ones by 13% in the median and were mostly too high, most of all in the magnets Fe and FeSn, at 1.7 and 2.6 times the measured."}, "notes": ["The sums over the Fermi surface are at 300 K, without spin–orbit coupling. The plasma frequency is Drude's, unscreened. All electrons are taken to have one mean free path λ, which isn't calculated. Correlations that make electrons heavier are left out."], "caution": "Some of these results are doubtful; see the notes after them.", "structure": {"cell": {"a": 9.454, "b": 5.749, "c": 9.991}, "sites": [["Cu", "2a", 0, 0, 0], ["Ag", "2b", 0.5, 0, 0.168], ["Ag", "2b", 0.5, 0, 0.6686], ["Ag", "4c", 0.2468, 0, 0.8362], ["Ag", "4c", 0.2516, 0, 0.3344], ["Ag", "4d", 0, 0.2496, 0.2516], ["Ag", "4e", 0.5, 0.2492, 0.9192], ["Ag", "8f", 0.2454, 0.2471, 0.0839], ["Au", "2a", 0, 0, 0.5002]], "relaxed_in": "r²SCAN", "starting_structure": "a calculated one from the Alexandria database"}, "values": {"plasma_frequency_eV": 7.83, "rms_fermi_velocity_1e5_m_per_s": 12.1, "resistivity_times_mean_free_path_1e-16_ohm_m2": 10.4, "lowest_plasma_frequency_eV": 7.61, "highest_plasma_frequency_eV": 7.96, "resistivity_times_mean_free_path_along_best_axis_1e-16_ohm_m2": 10.0, "resistivity_times_mean_free_path_along_worst_axis_1e-16_ohm_m2": 10.7}, "ground_state": {"method": "r²SCAN", "program": "dft", "energy_above_hull_meV_per_atom": 28, "magnetic_order": "none"}, "notes_on_the_results": {"notes": ["The plasma frequency is 7.96 eV along b, 7.93 along a and 7.61 along c, with a root mean square of 7.83. On their own k-mesh, these sums have 0.27 states per eV and atom at the Fermi level.", "The resistivity times λ is 10.0 × 10⁻¹⁶ Ω m² along b, 10.4 along a and 10.7 along c, with a harmonic mean of 10.4.", "A check of the slopes at some points suggests that the interpolation makes the plasma frequency about 4% too low."]}, "run_times": {"this_property": ["r²SCAN single point with band energies, 58 runs (16 atoms, 180 k-points): from 39 s (bands at 63 k-points) to 4.9 min (bands at 504 k-points) on 16 vCPUs (Intel Xeon), summing to 2.6 h.", "BoltzTraP2, band interpolation and Boltzmann transport, 5 runs (16 atoms): from 13 s (8 bands, 63 irreducible k-points) to 47 s (9 bands, 2,496 irreducible k-points) on 4 vCPUs (Intel Xeon), summing to 1.9 min.", "BoltzTraP2, band interpolation and Boltzmann transport, 2 runs (16 atoms, 9 bands): 2.6 min (6,886 irreducible k-points) and 10 min (14,113 irreducible k-points) on 32 vCPUs (AMD EPYC).", "Together these used 48 vCPU-hours."]}}